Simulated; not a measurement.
{"molecule": "MoCp2Cl2", "what": "The cross section and rate for the ionisation of dichlorobis(cyclopentadienyl)molybdenum by electrons, with its polarisability, in the gas", "formula": "C10H10Cl2Mo", "ligands": {"Cp": "cyclopentadienyl"}, "about": "Each species is calculated as one molecule in vacuum, in its lowest form found. Molecules are chosen to fill series, and some have never been made.", "series": ["The ions of MCp2Cl2, in the gas", "The ions of MoCl2X2, in the gas", "The ions of MoCp2X2, in the gas", "The ions of MoCpₙCl2, in the gas", "The ions of MoCp2Clₙ, in the gas"], "method": {"structure": "The lowest form found of the neutral, a singlet, from starts that the learned potential OrbMol-v2 proposed. It was relaxed in ωB97X-D3(BJ), in PySCF.", "cross_section": "The binary-encounter-Bethe (BEB) model of Kim and Rudd (Phys. Rev. A 50, 3954), a formula with no fitted constant, on the binding and kinetic energies of Hartree–Fock orbitals from PySCF 2.15.1. Those are in def2-TZVP. The level with the largest share (92%) of the orbital that ωB97X-D3(BJ)'s ion lacks is moved to ωB97M-V's vertical ionisation energy, as is any that lies above that, and the others keep Hartree–Fock's energies, which are often too deep. The rates depend strongly on those levels, so they're rougher than the peak. It's the total over all the ions that a collision gives, but leaves out excitation followed by autoionisation. Orbitals of like energies are listed together. Atoms beyond Ne have that basis uncontracted, and SBKJC core potentials, after Huo and Kim (Chem. Phys. Lett. 319, 576). Ionisation from those cores is left out.", "on_G₀W₀'s_levels": "The same sum, on ωB97X-D3(BJ)'s orbitals in that basis, with their binding energies from PySCF's G₀W₀ (density-fitted, by analytic continuation), and with no level moved. Each estimates a band of the photoelectron spectrum, without spin–orbit coupling, though beyond about 20 eV a real band often breaks up into satellites. Levels that DFT puts deeper than 40 eV only keep DFT's energies, and are marked so. A level's make-up is Löwdin's, in the free atoms' orbitals.", "dipole_and_polarisability": "ωB97M-V without its VV10 term, in PySCF, with all electrons in x2c-TZVPPall and diffuse functions. The polarisability is the electronic part alone, from the dipole in small static fields."}, "checks_against_measurements": ["On 1 measured peak cross section of a transition metal's compound, BEB on Hartree–Fock's levels is off by 0.30 Å² (2.0%), but that is too few to judge. BEB on G₀W₀'s levels is off by 9.7%.", "The rates, and the cross sections away from the peak, aren't checked.", "On 23 measured first photoelectron bands of transition metals' compounds (mostly closed shells), G₀W₀ is off by a mean of 0.25 eV (2.6%) and at most 0.7 eV, which passes the limit of 5% that was set beforehand. Their deeper levels aren't checked.", "On 16 measured polarisabilities (of hydrides, halides, three metallocenes and OsO4), ωB97M-V is off by a mean of 0.31 Å³ (3.6%), which passes the limit of 6% that was set beforehand, as do its trends. It had no case like this one, so this counts as unchecked."], "vertical_ionisation_energy_eV": {"ωB97M-V": 6.97, "PBE0-D3(BJ)": 6.8, "r²SCAN-D4": 6.7, "B2GP-PLYP-D3(BJ)": 6.81}, "Hartree–Fock_orbitals_[binding_eV,kinetic_eV,electrons]": [[8.7, 44.4, 2, "moved to the ionisation energy"], [9.1, 32.3, 2], [9.6, 28.2, 4], [10.6, 28.7, 2], [11.1, 31.0, 2], [11.6, 27.2, 4], [11.9, 28.6, 4], [12.2, 26.7, 2], [14.5, 29.5, 2], [15.3, 36.8, 6], [15.6, 36.5, 2], [16.3, 29.3, 2], [16.3, 32.8, 8], [20.3, 26.8, 4], [21.0, 36.5, 6], [21.7, 34.7, 2], [26.8, 17.4, 4], [27.4, 40.3, 8], [33.1, 38.9, 4], [51.9, 49.8, 6], [83.3, 32.9, 2], [306.8, 435.9, 20]], "BEB_cross_section_Å²": {"8 eV": 0.256, "10 eV": 1.02, "12 eV": 2.79, "15 eV": 6.72, "20 eV": 13.5, "30 eV": 23.3, "50 eV": 31.3, "70 eV": 32.9, "100 eV": 31.8, "200 eV": 25.0, "500 eV": 14.6, "1000 eV": 8.82}, "its_peak": {"eV": 72, "Å²": 32.9}, "BEB_rate_coefficient_for_Maxwellian_electrons_m³_per_s": {"kT = 2 eV": {"value": 1.6e-15, "with_the_methods'_highest_and_lowest_ionisation_energies": [1.6e-15, 1.8e-15]}, "kT = 3 eV": {"value": 9.9e-15, "with_the_methods'_highest_and_lowest_ionisation_energies": [9.9e-15, 1e-14]}, "kT = 5 eV": {"value": 5.3e-14, "with_the_methods'_highest_and_lowest_ionisation_energies": [5.3e-14, 5.5e-14]}, "kT = 10 eV": {"value": 2.5e-13, "with_the_methods'_highest_and_lowest_ionisation_energies": [2.5e-13, 2.5e-13]}}, "on_G₀W₀'s_levels": {"G₀W₀_levels_[binding_eV,kinetic_eV,electrons,make-up]": [[7.0, 44.5, 2, "56% Mo 4d, 27% Cl 3p"], [8.7, 31.5, 2, "63% Cl 3p, 30% C 2p"], [8.9, 26.2, 2, "89% Cl 3p"], [9.1, 28.5, 2, "79% Cl 3p"], [10.1, 30.6, 2, "78% C 2p"], [10.4, 27.6, 2, "67% Cl 3p, 25% Mo 4d"], [10.6, 28.9, 2, "54% C 2p, 38% Cl 3p"], [10.7, 28.8, 2, "70% Cl 3p, 22% Mo 4d"], [11.1, 30.0, 2, "48% Cl 3p, 26% Mo 4d"], [11.1, 32.1, 4, "47% C 2p, 25% Cl 3p"], [13.2, 31.4, 2, "86% C 2p"], [13.8, 37.2, 6, "76% C 2p"], [14.0, 36.9, 2, "77% C 2p"], [14.6, 26.4, 2, "84% C 2p"], [14.7, 34.2, 8, "70% C 2p, 24% H 1s"], [18.3, 27.5, 4, "53% C 2p, 28% H 1s"], [18.6, 37.2, 6, "50% C 2p, 25% C 2s"], [19.1, 35.2, 2, "47% C 2p, 25% C 2s"], [22.4, 18.4, 4, "81% Cl 3s"], [23.4, 40.7, 8, "51% C 2s, 28% C 2p"], [27.8, 39.6, 4, "61% C 2s, 24% C 2p"], [45.9, 50.1, 4, "98% Mo 4p", "DFT's"], [46.8, 49.3, 2, "95% Mo 4p", "DFT's"], [73.3, 33.2, 2, "95% Mo 4s", "DFT's"], [280.8, 435.4, 20, "99% C 1s", "DFT's"]], "BEB_cross_section_Å²": {"8 eV": 0.26, "10 eV": 1.37, "12 eV": 4.03, "15 eV": 8.84, "20 eV": 17.0, "30 eV": 28.3, "50 eV": 36.8, "70 eV": 38.1, "100 eV": 36.5, "200 eV": 28.3, "500 eV": 16.4, "1000 eV": 9.85}, "its_peak": {"eV": 68, "Å²": 38.1}, "BEB_rate_coefficient_for_Maxwellian_electrons_m³_per_s": {"kT = 2 eV": 2.1e-15, "kT = 3 eV": 1.3e-14, "kT = 5 eV": 6.8e-14, "kT = 10 eV": 3e-13}, "agreement": "Its first level, at 6.96 eV, is within 1% of ωB97M-V's vertical ionisation energy. Its peak is 16% above that on Hartree–Fock's levels, and its rate at kT = 3 eV is 30% above theirs."}, "in_ωB97M-V": {"dipole_moment_D": 7.07, "mean_polarisability_Å³": 24.6}, "atoms_in_ωB97X-D3(BJ)_Å": "Mo 0.000 0.000 0.000; C -0.374 0.845 -2.191; C 1.012 0.744 -1.952; C 1.356 1.579 -0.842; C 0.142 2.199 -0.419; C -0.942 1.705 -1.222; H -0.928 0.263 -2.923; H 1.692 0.084 -2.484; H 2.358 1.751 -0.454; H 0.064 2.973 0.337; H -1.992 1.980 -1.145; C 0.648 0.234 2.153; C -0.530 1.016 1.915; C -1.616 0.139 1.589; C -1.115 -1.187 1.713; C 0.251 -1.130 2.047; H 1.634 0.594 2.438; H -0.612 2.091 2.037; H -2.643 0.418 1.366; H -1.668 -2.095 1.488; H 0.913 -1.989 2.119; Cl 1.845 -1.558 -0.353; Cl -1.250 -1.739 -1.156", "run_times": ["ωB97X-D3(BJ) relaxations of a neutral species, with its vibrations, and its single points in four functionals and with spin–orbit coupling, and its ions at that structure, its Hartree–Fock orbitals and its dipole in small fields, in PySCF (23 atoms): 2,911 s on 16 vCPUs (AMD EPYC).", "ωB97X-D3(BJ) single points of a neutral and its cation, with the neutral's Hartree–Fock orbitals and G0W0 levels, in PySCF (23 atoms): 666 s on 16 vCPUs (AMD EPYC)."]}